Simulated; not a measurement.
{"formula": "K2WOCl5", "space_group": "I4mm", "property": "electric field gradients and quadrupole couplings", "method": {"name": "r²SCAN+U+rVV10 (U = 3 eV on W)", "program": "dft", "known_error": "In our tests on 74 crystals, none a known magnet or with a U, 83 quadrupole couplings lay typically 10% from the measured ones, but small ones can be far off, and in four salts with nearly degenerate d orbitals Fe's Mössbauer splittings were mostly 1.6 to 3 times too large."}, "notes": ["The gradients are for atoms at rest. Vzz is the tensor's principal value of largest size. A coupling is the size of eQVzz/h, for the isotope's tabulated quadrupole moment Q (Stone, IAEA, INDC(NDS)-0833, 2021). A site's number counts its element's sites in the structure's order.", "Spin–orbit coupling is left out, which can move the gradients at and beside W. In our tests it moved some heavy elements' by next to nothing, and Bi's in Bi₂Se₃ by over half.", "We haven't compared a gradient at W with measurement, so the known error doesn't cover it.", "The gradients are those of the magnetic state, whose order, uneven filling of the orbitals or slight distortion can give a site a gradient or an asymmetry that the structure's symmetry forbids. Where it makes a site's atoms differ, the largest is given. An NQR line leaves out the hyperfine field of that order, which would split it.", "The remaining notes are on the crystal's structure and ground state.", "The magnetic orders were compared without spin–orbit coupling, which is strong on W, and can change which is lowest.", "r²SCAN+U+rVV10 can choose the wrong magnetic order, or give one to a crystal that really has none.", "A U can give moments to a compound with one d electron that really has none, as it does the metal SrVO₃, and VO₂, whose ions really pair."], "caution": "The crystal's structure or ground state is in some doubt; see the notes after the results.", "structure": {"cell": {"a": 6.925, "c": 9.291}, "sites": [["K", "4b", 0, 0.5, 0], ["W", "2a", 0, 0, 0.2273], ["O", "2a", 0, 0, 0.0436], ["Cl", "2a", 0, 0, 0.4976], ["Cl", "8c", 0.2442, 0.2442, 0.2522]], "relaxed_in": "r²SCAN+U+rVV10 (U = 3 eV on W)", "starting_structure": "a calculated one from the Alexandria database"}, "values": {"sites": {"K": {"Vzz_1e21_V_per_m2": 0.78, "asymmetry": 0.38, "isotope": "39K", "quadrupole_coupling_size_MHz": 1.14, "highest_NQR_line_MHz": 0.581}, "W": {"Vzz_1e21_V_per_m2": -15.6, "asymmetry": 0.0}, "O": {"Vzz_1e21_V_per_m2": -5.91, "asymmetry": 0.0, "isotope": "17O", "quadrupole_coupling_size_MHz": 3.66, "highest_NQR_line_MHz": 1.1}, "Cl1": {"Vzz_1e21_V_per_m2": 5.99, "asymmetry": 0.0, "Vzz_axis": "along c (towards a neighbouring W)", "isotope": "35Cl", "quadrupole_coupling_size_MHz": 11.8, "highest_NQR_line_MHz": 5.92}, "Cl2": {"Vzz_1e21_V_per_m2": 12.8, "asymmetry": 0.04, "Vzz_axis": "towards a neighbouring W", "isotope": "35Cl", "quadrupole_coupling_size_MHz": 25.3, "highest_NQR_line_MHz": 12.7}}}, "ground_state": {"method": "r²SCAN+U+rVV10", "program": "dft", "energy_above_hull_meV_per_atom": 0, "magnetic_order": "antiferromagnetic"}, "notes_on_the_results": {"notes": ["By Löwdin's projections, Cl1's p orbital along the axis of Vzz holds 1.79 electrons, and the two across it 1.91 each on average; Cl2's p orbital along the axis of Vzz holds 1.67 electrons, and the two across it 1.92 each on average. These counts move charge from anions to cations, so they compare only between sites with like neighbours, and to about 0.03 electron. In our tests such counts followed large changes of a gradient, but not always those of about 10%.", "The remaining notes are on the crystal's structure and ground state.", "The electrons with a U may settle in several states, and this is the lowest that a search found in this cell.", "The gap in r²SCAN+U+rVV10 may be too narrow, but a U on Mo or W can also open a gap in a crystal that is really a metal."]}, "run_times": {"this_property": ["r²SCAN+U+rVV10 single point with electric field gradients (18 atoms, 96 k-points, spin-polarised): 60 s on 16 vCPUs (Intel Xeon).", "r²SCAN+U+rVV10 single point (18 atoms, 96 k-points, spin-polarised): 65 s on 16 vCPUs (Intel Xeon).", "Together these used 33 vCPU-minutes."]}}